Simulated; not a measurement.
{"formula": "NbPd6Sn", "space_group": "P4/mmm", "property": "relaxed structure and formation energy", "method": {"name": "r²SCAN", "program": "dft", "known_error": "On alloys and other crystals with few anions or none in our tests, it missed measured formation enthalpies by 0.05 eV per atom and volumes by 1.5% on average. Its competing phases and elements may have used any of our builds. Put on one zero, their energies agreed within 0.13 meV per atom in nine of ten, but about one magnetic run in fifty ended in another state."}, "notes": ["A learned potential took the relaxation's first steps, and DFT finished it. No distortion of lower symmetry was looked for, except any that an order of spins or orbitals brings, so the crystal may be unstable against one.", "The values with spin–orbit coupling rest on a further run, with no atom moved. All the others leave it out.", "The hull is built from a list of measured and predicted phases of these elements, in the same method. Most of those were relaxed by a learned potential and then loosely by DFT, which in a few left the potential's cell as it was.", "In our tests the cohesive energies of 22 transition metals missed by 0.4 eV per atom on average, and a compound carries its elements' errors in proportion.", "The states at the Fermi level are averaged over about 0.1 eV.", "A label such as Pd1 counts that element's sites, in the structure's order.", "The formation energy is relative to bcc Nb, fcc Pd (ferromagnetic in r²SCAN, unlike the real metal; the moments lower that metal by about 10 meV per Pd atom) and grey Sn.", "Our list of phases has no other structure of this formula, so none was compared.", "r²SCAN puts grey tin, the reference for Sn, about 0.1 eV per atom too far below white tin, the metal (against the real difference in Mehl et al., arXiv:2010.07168). So a metal's formation energy can be about 0.1 eV too high for each Sn atom, as our fit to measured intermetallics also finds, with a wide scatter. That changes its energy above the hull only where elemental Sn is a competing phase."], "values": {"formation_energy_eV_per_atom": -0.45, "energy_above_hull_meV_per_atom": 21, "cohesive_energy_eV_per_atom": 4.74, "band_gap_eV": 0.0, "states_at_fermi_level_per_eV_per_atom": 0.51, "unenhanced_sommerfeld_coefficient_mJ_per_K2_per_mol_of_atoms": 1.2, "density_g_per_cm3": 11.26, "volume_Å3_per_atom": 15.67, "magnetic_order": "none", "formation_energy_with_spin_orbit_eV_per_atom": -0.447, "band_gap_with_spin_orbit_eV": 0.0, "states_at_fermi_level_with_spin_orbit_per_eV_per_atom": 0.51, "dimensions_of_bonding": 3, "is_polar": false, "nearest_neighbours_Å": {"Nb–Pd": 2.75, "Pd–Pd": 2.75, "Pd–Sn": 2.8}, "neighbours": {"Nb": "12 Pd (8 at 2.75 and 4 at 2.80 Å) [cuboctahedron]", "Pd1": "8 Pd at 2.75 Å and 4 Nb at 2.80 Å [cuboctahedron]", "Pd2": "4 Sn at 2.80 Å and 8 Pd at 2.87 Å [cuboctahedron]", "Pd3": "2 Nb at 2.75 Å, 8 Pd (2 at 2.75, 4 at 2.80 and 2 at 2.87 Å) and 2 Sn at 2.87 Å [cuboctahedron]", "Sn": "12 Pd (4 at 2.80 and 8 at 2.87 Å) [cuboctahedron]"}, "shortest_distances_of_other_pairs_Å": {"Nb–Nb": 3.97, "Sn–Sn": 3.97, "Nb–Sn": 3.99}, "lowest_mixture_of_other_formulas": [{"formula": "Pd3Sn", "space_group": "Pm-3m", "share_of_atoms": 0.5, "formation_energy_eV_per_atom": -0.5, "structure_is_from": "the Materials Project"}, {"formula": "NbPd3", "space_group": "Pmmn", "share_of_atoms": 0.5, "formation_energy_eV_per_atom": -0.442, "structure_is_from": "the Materials Project"}], "energy_above_that_mixture_meV_per_atom": 21}, "structure": {"cell": {"a": 3.965, "c": 7.97}, "sites": [["Nb", "1a", 0, 0, 0], ["Pd", "1c", 0.5, 0.5, 0], ["Pd", "1d", 0.5, 0.5, 0.5], ["Pd", "4i", 0, 0.5, 0.2392], ["Sn", "1b", 0, 0, 0.5]], "relaxed_in": "r²SCAN", "before_relaxation": {"source": "a calculated one from the Alexandria database", "space_group": "P4/mmm", "cell": {"a": 3.998, "c": 8.066}, "sites": [["Nb", "1a", 0, 0, 0], ["Pd", "1c", 0.5, 0.5, 0], ["Pd", "1d", 0.5, 0.5, 0.5], ["Pd", "4i", 0, 0.5, 0.2392], ["Sn", "1b", 0, 0, 0.5]]}}, "notes_on_the_results": {"notes": ["No lower state came from starting with parallel or opposed spins."]}, "run_times": {"relaxation_and_ground_state": ["The learned potential PET-MAD, first guess at the structure, which DFT may not use (8 atoms): 15 s on 4 vCPUs (AMD EPYC).", "r²SCAN single point, 10 runs: from 7 s (8 atoms, 294 k-points, light settings) to 19 s (16 atoms, 150 k-points, spin-polarised, light settings) on 4 vCPUs (AMD EPYC), summing to 2.1 min.", "r²SCAN single point, 2 runs (16 atoms, spin-polarised, light settings): 9 s (196 k-points) and 10 s (150 k-points) on 16 vCPUs (AMD EPYC).", "r²SCAN relaxation (8 atoms, 294 k-points, 6 steps): 17 s on 4 vCPUs (AMD EPYC).", "r²SCAN single point with band energies (8 atoms, 384 k-points, bands at 178 k-points): 20 s on 4 vCPUs (AMD EPYC).", "r²SCAN single point with density of states (8 atoms, 144 k-points, 1,152-point k-mesh for the density of states): 18 s on 4 vCPUs (AMD EPYC).", "r²SCAN+SOC single point with density of states (8 atoms, 144 k-points, 1,152-point k-mesh for the density of states): 16 s on 16 vCPUs (AMD EPYC).", "Together these used 22 vCPU-minutes."]}}